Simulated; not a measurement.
{"formula": "Al3Te3I", "space_group": "Pnma", "property": "effective masses", "method": {"name": "r²SCAN+rVV10 without spin–orbit coupling or phonons, as the bare bands' conductivity masses, averaged over each edge's carriers at 300 K", "program": "The DFT code and BoltzTraP2 26.3.1", "known_error": "We have no test on bands as narrow as its holes', whose masses depend strongly on the functional, and whose real carriers often hop as small polarons, while in our tests the electrons' masses of 12 semiconductors were 8% off HSE06's."}, "notes": ["A carrier's mass is the harmonic mean over directions.", "The distance to the next band is the least at one k-point, among the states within 0.1 eV of the edge.", "Spin–orbit coupling on its heavy atoms can change the masses markedly.", "Coordinates of k are in the reciprocal axes of the conventional cell.", "The remaining notes are on the crystal's structure and ground state.", "The gap in r²SCAN+rVV10 is typically 20 to 30% too narrow, by our tests."], "caution": "Some of these results are doubtful; see the notes after them.", "structure": {"cell": {"a": 11.303, "b": 4.107, "c": 19.886}, "sites": [["Al", "4c", 0.0481, 0.25, 0.1008], ["Al", "4c", 0.1651, 0.25, 0.6324], ["Al", "4c", 0.169, 0.25, 0.9924], ["Te", "4c", 0.0923, 0.25, 0.8657], ["Te", "4c", 0.177, 0.25, 0.4996], ["Te", "4c", 0.2258, 0.25, 0.1904], ["I", "4c", 0.4521, 0.25, 0.8313]], "relaxed_in": "r²SCAN+rVV10", "starting_structure": "a measured one from the Crystallography Open Database"}, "values": {"electron_mass_mₑ": 0.39, "electron_masses_by_direction_mₑ": {"along b": 0.19, "along a": 0.71, "along c": 1.1}, "electron_density_of_states_mass_mₑ": 0.48, "effective_density_of_conduction_states_at_300_K_per_cm3": 8.4e+18, "conduction_bottom_at": "Γ", "distance_to_the_next_conduction_band_eV": 0.0, "hole_mass_mₑ": 3.8, "hole_masses_by_direction_mₑ": {"along b": 1.9, "along c": 7.6, "along a": 8.9}, "hole_density_of_states_mass_mₑ": 5.8, "effective_density_of_valence_states_at_300_K_per_cm3": 3.5e+20, "valence_top_at": "Γ", "distance_to_the_next_valence_band_eV": 0.0}, "ground_state": {"method": "r²SCAN+rVV10", "program": "dft", "energy_above_hull_meV_per_atom": 0, "magnetic_order": "none"}, "notes_on_the_results": {"notes": ["With spin–orbit coupling the valence top is at a point near k = (0.25, 0, 0.08), so the holes' masses may differ from these."]}, "run_times": {"this_property": ["r²SCAN+rVV10 single point with band energies, 6 runs (28 atoms, 10 k-points): from 17 s (bands at 22 k-points) to 2.5 min (bands at 320 k-points) on 16 vCPUs (AMD EPYC), summing to 8.3 min.", "r²SCAN+rVV10 single point with band energies (28 atoms, 10 k-points, bands at 1 k-point): 19 s on 4 vCPUs (AMD EPYC).", "BoltzTraP2, band interpolation and Boltzmann transport (28 atoms, 14 bands, 434 irreducible k-points): 13 s on 4 vCPUs (AMD EPYC).", "Together these used 2.3 vCPU-hours."]}}